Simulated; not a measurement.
{"series": "Capture at the levels of Ge_Al–N_O in α-Al₂O₃", "what_changes": "the charge", "about": "These values are gathered from the members' own records, and the series may have further members that aren't given here. A pair of members is compared in the methods that have both. The methods disagree on it if two put it in opposite orders, each by more than any stated margin, and it's otherwise too close to tell if one is within that margin. Signs are counted likewise. A percentage is null where the mean size is within the margin. Agreement between methods doesn't show that they're right.", "quantities": [{"quantity": "the level above the valence band, in eV", "methods_and_checks": ["DFT, in supercells of 120 to 224 sites, with the screened hybrid HSE06, r²SCAN with 1/ε∞ of exact exchange (DD-r²SCAN), the middle-range hybrid HISS and plain r²SCAN. Each has its own band edges and its own curves, along the line between the two charges' minima. A small v is a vacancy. HSE06's levels passed their lab check, missing 55 measured ones, mostly in Si, Ge and GaN, by 0.13 eV on average (10% of the gap), while HISS's and r²SCAN's failed it. HSE06's differences within a host missed by 0.14 eV, nearly their own mean size, its only three in oxides were about 0.4 eV too shallow, and no gate oxide or silicon nitride was checked."], "members": [{"member": "(+3/+2)", "note": "+3 is never the stable charge. Its own record has further notes. It's outside the gap in r²SCAN.", "HSE06": 0.51, "DD-r²SCAN": 1.6, "HISS": 1.12, "r²SCAN": -0.25}, {"member": "(+2/+1)", "note": "Its own record has further notes. It's outside the gap in r²SCAN.", "HSE06": 0.83, "DD-r²SCAN": 1.58, "HISS": 1.3, "r²SCAN": -0.18}, {"member": "(+1/0)", "HSE06": 1.97, "DD-r²SCAN": 3.15, "HISS": 2.64, "r²SCAN": 1.26}, {"member": "(0/-1)", "note": "-1 is never the stable charge.", "HSE06": 6.57, "DD-r²SCAN": 7.72, "HISS": 7.32, "r²SCAN": 5.71}], "agreement": {"margin": 0.03, "all methods": {"on_each_pair's_order": {"agree": 5, "disagree": 0}}, "DD-r²SCAN against HSE06": {"on_each_member's_sign": {"agree": 4, "disagree": 0}, "on_each_pair's_order": {"agree": 5, "disagree": 0}, "mean_difference": 1.04, "mean_absolute_difference_as_percent_of_the_mean_size": 42.2, "mean_absolute_difference_in_changes_between_members_as_percent_of_their_mean_size": 7.0}, "HISS against HSE06": {"on_each_member's_sign": {"agree": 4, "disagree": 0}, "on_each_pair's_order": {"agree": 6, "disagree": 0}, "mean_difference": 0.625, "mean_absolute_difference_as_percent_of_the_mean_size": 25.3, "mean_absolute_difference_in_changes_between_members_as_percent_of_their_mean_size": 4.7}, "r²SCAN against HSE06": {"on_each_pair's_order": {"agree": 6, "disagree": 0}, "mean_difference": -0.835, "mean_absolute_difference_as_percent_of_the_mean_size": 33.8, "mean_absolute_difference_in_changes_between_members_as_percent_of_their_mean_size": 5.2}}}, {"quantity": "the mean of the two charges' relaxation energies, in eV", "methods_and_checks": ["DFT, in supercells of 120 to 224 sites, with the screened hybrid HSE06, r²SCAN with 1/ε∞ of exact exchange (DD-r²SCAN), the middle-range hybrid HISS and plain r²SCAN. Each has its own band edges and its own curves, along the line between the two charges' minima. A small v is a vacancy. These missed their lab check: 20 in HSE06, mostly in GaN, were too large by 0.17 eV on average (53% of their mean), as an offset and not a factor, though changes within a host were good to 28%."], "members": [{"member": "(+3/+2)", "note": "+3 is never the stable charge. Its own record has further notes. HSE06's and r²SCAN's rest on an extended curve.", "HSE06": 1.63, "DD-r²SCAN": 1.81, "HISS": 1.8, "r²SCAN": 1.46}, {"member": "(+2/+1)", "note": "Its own record has further notes. r²SCAN's rests on an extended curve.", "HSE06": 3.62, "DD-r²SCAN": 4.01, "HISS": 4.18, "r²SCAN": 2.98}, {"member": "(+1/0)", "HSE06": 1.47, "DD-r²SCAN": 1.59, "HISS": 1.6, "r²SCAN": 1.36}, {"member": "(0/-1)", "note": "-1 is never the stable charge. HSE06's and r²SCAN's rest on an extended curve.", "DD-r²SCAN": 2.24, "HISS": 2.22, "r²SCAN": 1.93}]}, {"quantity": "the classical barrier to capturing an electron, in eV, where the level is in the gap and the curves give one under 2.5", "methods_and_checks": ["DFT, in supercells of 120 to 224 sites, with the screened hybrid HSE06, r²SCAN with 1/ε∞ of exact exchange (DD-r²SCAN), the middle-range hybrid HISS and plain r²SCAN. Each has its own band edges and its own curves, along the line between the two charges' minima. A small v is a vacancy. These missed their lab check: half of 16 in HSE06 were 0.12 to 2.3 eV where the measured activation energy is under 0.09, so a high one doesn't show that the real capture is slow."], "members": [{"member": "(+3/+2)", "note": "+3 is never the stable charge. Its own record has further notes. HSE06's is over 2.5."}, {"member": "(+2/+1)", "note": "Its own record has further notes. HSE06's and HISS's rest on an extended curve."}, {"member": "(+1/0)", "note": "HSE06's is over 2.5."}, {"member": "(0/-1)", "note": "-1 is never the stable charge. HSE06's, DD-r²SCAN's and r²SCAN's rest on an extended curve.", "HSE06": 0.03, "DD-r²SCAN": 0.0, "HISS": 0.0, "r²SCAN": 0.04}]}, {"quantity": "the classical barrier to capturing a hole, in eV, where the level is in the gap and the curves give one under 2.5", "methods_and_checks": ["DFT, in supercells of 120 to 224 sites, with the screened hybrid HSE06, r²SCAN with 1/ε∞ of exact exchange (DD-r²SCAN), the middle-range hybrid HISS and plain r²SCAN. Each has its own band edges and its own curves, along the line between the two charges' minima. A small v is a vacancy. These missed their lab check: half of 16 in HSE06 were 0.12 to 2.3 eV where the measured activation energy is under 0.09, so a high one doesn't show that the real capture is slow."], "members": [{"member": "(+3/+2)", "note": "+3 is never the stable charge. Its own record has further notes.", "DD-r²SCAN": 0.0, "HISS": 0.07}, {"member": "(+2/+1)", "note": "Its own record has further notes."}, {"member": "(+1/0)", "HSE06": 0.06, "r²SCAN": 0.0}, {"member": "(0/-1)", "note": "-1 is never the stable charge. HSE06's is over 2.5."}]}]}